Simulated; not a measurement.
{"step": "IrO(cod)* → Ir(cod)* + O*", "abbreviations": {"cod": "1,5-cyclooctadiene, C8H12"}, "face": "Ir(211)", "about": "Part of a network of reactions for the thermal atomic layer deposition of Ir on itself. The slab was cut from the crystal at rev-vdW-DF2's lattice (a = 3.859 Å), and is 8.5 Å thick, with its lowest 50% of atoms held. It has (111) terraces three atoms wide, between (100) steps. In rev-vdW-DF2's tests of this slab with Cl, CO and an adatom, a finer k-mesh than the energies' moved an energy of adsorption by up to 0.008 eV (0.4%), a wider cell (where the site was the same) by 0.009 eV (0.5%), and more held layers by 0.02 eV (1.2%), where the percentages are of those energies' mean size.", "method": "Plane-wave PAW DFT in our DFT code. rev-vdW-DF2 made the structures and vibrations, from starts that learned potentials proposed, and r²SCAN+rVV10, optB88-vdW and RPBE are single points on those structures. optB88-vdW is close kin to rev-vdW-DF2, so their agreement shows little, and RPBE has no dispersion, so it binds large fragments too weakly. A star marks what is adsorbed. Each fragment is alone in its cell on a clean face, where a film that grows is crowded and rough. Energies are electronic, with no zero-point energy unless they say so. The slab is Ir120, with its lowest 60 atoms held, in a cell of 1.82 nm² by 27.5 Å, with a dipole correction. Its k-mesh is 2×2 shifted for structures and 2×2 shifted for energies, which are extrapolated from a Gaussian smearing of 0.2 eV. Each energy had a search for lower electronic states. rev-vdW-DF2's also tested for a magnet, and the other methods have spin only where it found one. Wavenumbers are with the slab held still, so by the reduced mass the stretch of a bond to one of its atoms is too low, by up to about half where that atom is much the lighter. Reactants and products are each at their lowest found, and apart, from runs that aren't among those timed here. Atoms count as bonded within 1.22 times the sum of their covalent radii plus 0.1 Å, and hollows of different stacking aren't told apart.", "search": "The learned potential PET-MAD began 18 scans and 40 guesses with the bonds half made, and refined the lowest, which it also tried at 24 other places. Another learned potential climbed from 32 copies of the lowest tops. DFT tried 3 of the lowest paths, and a lower one may exist. Moves between sites and conformers are taken to be faster than the step. One calculator jumped between all these structures, which is the likely cause of any warning on its trajectory's energy.", "known_errors": ["Against 15 barriers of small molecules on Ru, Rh, Ir and NiAl, derived from measurements (three are those of functionals that match molecular beams, one of them RPBE), the mean absolute error was 0.41 eV (46% of the mean size) in rev-vdW-DF2, 0.50 (55%) in r²SCAN+rVV10, 0.35 (39%) in optB88-vdW and 0.16 (18%) in RPBE. On average rev-vdW-DF2 put the 7 from the gas 0.56 eV (77%) too low, the 5 splittings on the surface 0.29 eV (31%) too low and the 3 recombinations 0.28 eV (22%) too high. In rev-vdW-DF2, 29 differences between them of over 0.2 eV (0.87 on average) were 58% off, and 86% had the right sign. So rev-vdW-DF2 missed our pass mark (0.2 eV and 25%, with differences under 50% off and 85% right in sign). RPBE met it. Trends between faces are barely tested. No measured case had a halogen, a precursor or a large ligand, or was on Mo or a silicide.", "In all 26 whole reactions that were checked against tabulated enthalpies (of metal halides, carbonyls and RuO₄), all four methods put the way from the gaseous precursor to the film too far uphill, by a mean 1.6 to 1.9 eV a molecule (47% to 57% of the mean size). Their spread doesn't show this error, and how it's shared among the steps is unknown.", "A random 162 steps were searched again on PET-MAD alone, about three times as hard and from another seed. In rev-vdW-DF2 its top was over 0.1 eV lower (about 14% of a typical barrier) in 24, and that much higher in 11. Only 10 of the lower ones were converged saddles that lead to the products, and those were at most 0.5 eV lower.", "As a test of the program alone, VASP made r²SCAN+rVV10 single points on the same structures for 1099 steps of smaller fragments without spin. Its barriers differed from our DFT code's by a mean 0.004 eV (0.6% of their mean size), and by at most 0.03."], "outcome": "The top is a saddle that was converged on DFT's forces, with a negative curvature along its mode. DFT relaxations from its two sides gave the structures before and after it. Those could stop at 0.05 eV/Å, so either may be a shelf and no true minimum.", "top_above_the_reactants_eV": {"rev-vdW-DF2": 0.33, "r²SCAN+rVV10": 0.47, "optB88-vdW": 0.23, "RPBE": 0.22, "range": "0.25 eV, 80% of their mean size (0.24 eV without RPBE)"}, "reaction_energy_eV": {"rev-vdW-DF2": -0.7, "r²SCAN+rVV10": -0.64, "optB88-vdW": -0.75, "RPBE": -0.94, "range": "0.30 eV, 40% of their mean size (0.11 eV without RPBE)", "signs": "agree"}, "rates": {"about": "By transition-state theory, at kT/h over the highest in free energy of the top and the two sides, with no tunnelling, diffusion or count of equivalent paths. Where two fragments meet, a constant is per site, and is to be multiplied by both coverages. The adsorbate's atoms vibrate harmonically on a rigid slab, with imaginary modes and those under 50 cm⁻¹ raised to that, which understates the entropy of what is loosely bound.", "°C": [200, 300, 400], "forward": {"rev-vdW-DF2_zero_point_change_to_the_top_eV": 0.01, "rev-vdW-DF2_prefactor_over_the_top_at_300_°C_per_s": "2.3e+13", "log10_rate_constant_per_s": {"rev-vdW-DF2": [9.8, 10.4, 10.9], "r²SCAN+rVV10": [8.3, 9.2, 9.9], "optB88-vdW": [10.8, 11.3, 11.6], "RPBE": [10.9, 11.4, 11.7], "range": [2.6, 2.2, 1.8], "range_without_RPBE": [2.5, 2.1, 1.7]}}, "backward": {"rev-vdW-DF2_zero_point_change_to_the_top_eV": -0.01, "rev-vdW-DF2_prefactor_over_the_top_at_300_°C_per_s": "2.4e+12", "log10_rate_constant_per_s": {"rev-vdW-DF2": [1.6, 3.5, 4.8], "r²SCAN+rVV10": [0.7, 2.8, 4.2], "optB88-vdW": [2.1, 3.9, 5.2], "RPBE": [0.1, 2.3, 3.8], "range": [2.0, 1.6, 1.4], "range_without_RPBE": [1.4, 1.1, 1.0]}}}, "in_rev-vdW-DF2": {"apart": {"IrO(cod)*": "Ir to 5 Ir; C to 1 Ir; C to 2 Ir; H to 1 Ir; O to 1 Ir", "Ir(cod)*": "Ir to 5 Ir", "O*": "O to 2 Ir"}, "along_the_path": {"before": {"eV_against_the_top_on_the_structures_mesh": -0.21, "parting_Ir1–O22_Å": 2.18, "bonded": "Ir to 5 Ir; O to 2 Ir"}, "top": {"eV_against_the_top_on_the_structures_mesh": 0.0, "parting_Ir1–O22_Å": 2.77, "bonded": "Ir to 5 Ir; O to 2 Ir"}, "after": {"eV_against_the_top_on_the_structures_mesh": -0.26, "parting_Ir1–O22_Å": 3.39, "bonded": "Ir to 5 Ir; O to 3 Ir"}}, "at_the_top": {"bonds_to_the_slab_Å": {"Ir1–Ir(s)": [2.68, 2.68, 2.69, 2.92, 2.93], "O22–Ir(s)": [1.96, 1.97]}, "own_bonds_Å": {"Ir1–C2": 2.21, "Ir1–C4": 2.19, "C2–C4": 1.41, "C4–C6": 1.52, "C6–C9": 1.54, "Ir1–C12": 2.2, "C9–C12": 1.5, "Ir1–C14": 2.22, "C12–C14": 1.41, "C14–C16": 1.52, "C2–C19": 1.51, "C16–C19": 1.54}, "bader_charge_e": -0.38, "bader_charges_e": {"Ir1": 0.29, "C2": -0.08, "C4": -0.08, "C6": 0.05, "C9": 0.04, "C12": -0.07, "C14": -0.08, "C16": 0.05, "C19": 0.06, "O22": -0.76}, "work_function_eV": {"clean": 5.53, "with_it": 4.85}, "d_band_centre_of_the_bonded_atoms_when_clean_eV": -2.11, "largest_move_of_a_slab_atom_Å": 0.11, "wavenumbers_cm-1": "120i 47 75 82 88 98 122 183 197 225 243 286 314 354 364 423 457 489 536 541 664 676 775 783 805 824 846 850 871 949 956 968 979 1000 1046 1076 1144 1157 1166 1195 1213 1222 1269 1282 1303 1321 1337 1343 1388 1413 1428 1446 1451 1459 2788 2890 2906 2918 2925 2932 2951 2962 2967 2984 2999 3008", "structure_Å": "Ir1 0.00 0.00 0.97; C2 -0.53 1.44 2.56; H3 -1.17 2.22 2.10; C4 0.85 1.53 2.29; H5 1.14 2.37 1.63; C6 1.96 1.03 3.19; H7 2.84 1.68 3.04; H8 1.66 1.16 4.25; C9 2.36 -0.43 2.91; H10 2.71 -0.93 3.84; H11 3.23 -0.44 2.22; C12 1.27 -1.24 2.27; H13 1.62 -2.09 1.67; C14 -0.05 -1.31 2.76; H15 -0.64 -2.19 2.47; C16 -0.50 -0.61 4.04; H17 0.35 -0.52 4.72; H18 -1.24 -1.25 4.54; C19 -1.14 0.76 3.76; H20 -2.21 0.63 3.58; H21 -1.04 1.42 4.64; O22 -2.67 -0.55 1.48; Ir(s) -0.38 1.33 -1.32; Ir(s) 0.17 -1.38 -1.33; Ir(s) 2.07 0.42 -0.69; Ir(s) -2.66 0.86 0.11; Ir(s) -2.10 -1.84 0.11"}}, "notes": ["Whatever has over nine atoms other than H is in a wider cell than the rest. Each energy is taken against its own cell's clean slab."], "run_times": ["a search for a fragment's poses with the learned potential PET-MAD (142 atoms): 1,282 s on 16 vCPUs (AMD EPYC).", "a search for a step's saddles with the learned potential PET-MAD (142 atoms): 1,254 s on 16 vCPUs (AMD EPYC).", "rev-vdW-DF2 search for a saddle and its ends in our DFT code, with the learned potential PET-MAD choosing the steps (142 atoms): 6,256 s on 16 vCPUs (Intel Xeon).", "rev-vdW-DF2 relaxation of a slab in our DFT code (120 atoms): 117 s on 16 vCPUs (AMD EPYC).", "rev-vdW-DF2 single point on a slab in our DFT code, with a search for lower electronic states, 3 runs (120 to 142 atoms): 104 to 699 s each on 16 vCPUs (AMD EPYC).", "r²SCAN+rVV10 single point on a slab in our DFT code, with a search for lower electronic states, 2 runs (120 to 142 atoms): 311 to 1,585 s each on 16 vCPUs (AMD EPYC, Intel Xeon).", "optB88-vdW single point on a slab in our DFT code, with a search for lower electronic states, 2 runs (120 to 142 atoms): 120 to 268 s each on 16 vCPUs (AMD EPYC, Intel Xeon).", "RPBE single point on a slab in our DFT code, with a search for lower electronic states, 2 runs (120 to 142 atoms): 76 to 152 s each on 16 vCPUs (AMD EPYC, Intel Xeon).", "searches for saddles and their ends with a learned potential, and not DFT (142 atoms): 34 s on one shared H100.", "rev-vdW-DF2 force constants of an adsorbate by finite differences in our DFT code, 4 runs (142 atoms): 1,700 to 2,457 s each on 16 vCPUs (AMD EPYC)."]}